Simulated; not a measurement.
{"formula": "CoSe2", "space_group": "Pnnm", "property": "magnetic ground state among collinear orders", "method": {"name": "r²SCAN", "program": "dft", "known_error": "On metals of V to Ni other than oxides and halides in our tests, it told rightly whether a magnet has a net moment or is an antiferromagnet in 82 of 96, made strong magnets' net moments 14% too large on average, and gave moments to 13 of 22 that have no magnetic order. Its competing phases and elements may have used one too. Put on one zero, their energies agreed within 0.13 meV per atom in nine of ten, but about one magnetic run in fifty ended in another state."}, "notes": ["The moments are spins alone, and a site's is that within a sphere whose radius is about 0.4 of its atom's shortest bond.", "The polarisation is averaged over about 0.1 eV.", "Without a U, r²SCAN can turn an insulating sulfide or selenide with moments into a metal, as r²SCAN did GaV₄S₈ in our tests, though most such metals had no gap in HSE06 either.", "r²SCAN can give a metal moments that are too large, or that the real one lacks, and can choose the wrong order."], "caution": "Some of these results are doubtful; see the notes after them.", "values": {"magnetic_order": "ferromagnetic", "kind_of_order_is_decided_in_this_method": true, "net_moment_μB_per_formula_unit": 1.0, "magnetisation_T": 0.22, "site_moments_μB": {"Co": 1.12, "Se": -0.04}, "spin_polarisation_at_fermi_level_percent": 100, "whole_band_gap_of_the_insulating_spin_eV": 1.27, "list_of_orders": [{"order": "parallel spins", "energy_meV_per_magnetic_atom": 0}, {"order": "spins opposed in none of the Co–Co pairs at 3.66 Å, 1/4 at 4.23 Å and half at 5.88 Å", "energy_meV_per_magnetic_atom": 47}, {"order": "spins opposed in none of the Co–Co pairs at 3.66 Å, half at 4.23 Å and all at 5.88 Å", "energy_meV_per_magnetic_atom": 65}, {"order": "spins opposed in half of the Co–Co pairs at 3.66 Å, 1/4 at 4.23 Å and half at 5.88 Å", "energy_meV_per_magnetic_atom": 73}, {"order": "spins opposed in all of the Co–Co pairs at 3.66 Å, half at 4.23 Å and all at 5.88 Å", "energy_meV_per_magnetic_atom": 79}]}, "structure": {"cell": {"a": 4.859, "b": 5.875, "c": 3.659}, "sites": [["Co", "2a", 0, 0, 0], ["Se", "4g", 0.2055, 0.3749, 0]], "relaxed_in": "r²SCAN", "starting_structure": "a calculated one from the Materials Project"}, "ground_state": {"method": "r²SCAN", "program": "dft", "energy_above_hull_meV_per_atom": 0}, "notes_on_the_results": {"notes": ["By their coarse meshes of k-points, the list's energies can be several meV off.", "This is the lowest state found from 17 collinear starts. The list's distances and energies, per Co, are from rougher runs with fewer k-points, on the structure relaxed from parallel spins. With the two compared states relaxed and with the full k-points, the best other state of short period (spins opposed in all of the pairs at 3.66 Å, half at 4.23 Å and none at 5.88 Å) lies 68 meV per Co higher. An order that turns over less often, as with two layers up and two down, lies closer to parallel spins, at +46 meV per Co with the full k-points, but isn't counted as the best other state. The list leaves out further states, from +84 up.", "It is a half-metal, with its gap in the minority spin."]}}